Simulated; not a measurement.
{"formula": "LaNi5H7", "space_group": "P6_3mc", "property": "relaxed structure and formation energy", "method": {"name": "r²SCAN", "program": "dft", "known_error": "On magnetic metals in our tests, it missed measured formation enthalpies by 0.08 eV per atom and volumes by 2% on average. Its competing phases and elements may have used one too. Put on one zero, their energies agreed within 0.13 meV per atom in nine of ten, but about one magnetic run in fifty ended in another state."}, "notes": ["The hull is built from a list of measured and predicted phases of these elements, in the same method. Most of those were relaxed by a learned potential and then loosely by DFT, which in a few left the potential's cell as it was.", "In our tests the cohesive energies of 22 transition metals missed by 0.4 eV per atom on average, and a compound carries its elements' errors in proportion.", "The states at the Fermi level are averaged over about 0.1 eV.", "The formation energy leaves out zero-point energy, which matters with so much hydrogen.", "A label such as Ni1 counts that element's sites, in the structure's order.", "The formation energy is relative to double hcp La, ferromagnetic fcc Ni and H₂ molecules.", "Our list of phases has no other structure of this formula, so none was compared."], "caution": "Some of these results are doubtful; see the notes after them.", "values": {"formation_energy_eV_per_atom": -0.242, "energy_above_hull_meV_per_atom": 80, "cohesive_energy_eV_per_atom": 3.59, "band_gap_eV": 0.0, "states_at_fermi_level_per_eV_per_atom": 0.31, "unenhanced_sommerfeld_coefficient_mJ_per_K2_per_mol_of_atoms": 0.73, "density_g_per_cm3": 6.88, "volume_Å3_per_atom": 8.15, "magnetic_order": "antiferromagnetic", "kind_of_order_is_decided_in_this_method": false, "net_moment_μB_per_formula_unit": 0.0, "dimensions_of_bonding": 3, "is_polar": true, "nearest_neighbours_Å": {"Ni–H": 1.59, "La–H": 2.54}, "neighbours": {"La": "12 H (3 at 2.54, 3 at 2.60 and 6 at 2.69 Å) and 12 Ni (3 at 3.07, 3 at 3.09 and 6 at 3.35 Å) [LaH₁₂ cuboctahedron]", "Ni1": "4 H (1 at 1.59 and 3 at 1.66 Å), 6 Ni (3 at 2.62 and 3 at 2.68 Å) and 3 La at 3.07 Å [NiH₄ tetrahedron]", "Ni2": "3 H at 1.62 Å, 6 Ni (3 at 2.52 and 3 at 2.79 Å) and 3 La at 3.09 Å [3 more Ni at 3.08 Å]", "Ni3": "4 H (2 at 1.62, 1 at 1.65 and 1 at 1.66 Å), 8 Ni at 2.52 to 2.79 Å and 2 La at 3.35 Å", "H1": "4 Ni (1 at 1.59 and 3 at 1.65 Å)", "H2": "2 Ni at 1.62 Å (110° apart) and 2 La at 2.54 and 2.60 Å", "H3": "3 Ni (1 at 1.62 and 2 at 1.66 Å) and 2 La at 2.69 Å"}, "lowest_mixture_of_other_formulas": [{"formula": "LaNi2H6", "space_group": "P6/mmm", "share_of_atoms": 0.692, "formation_energy_eV_per_atom": -0.463, "structure_is_from": "Alexandria"}, {"formula": "Ni", "share_of_atoms": 0.173}, {"formula": "Ni3H4", "space_group": "Pm-3m", "share_of_atoms": 0.135, "formation_energy_eV_per_atom": -0.017, "structure_is_from": "Alexandria"}], "energy_above_that_mixture_meV_per_atom": 80}, "structure": {"cell": {"a": 5.32, "c": 8.65}, "sites": [["La", "2a", 0, 0, 0], ["Ni", "2b", "1/3", "2/3", 0.011], ["Ni", "2b", "1/3", "2/3", 0.534], ["Ni", "6c", 0.5003, 0.4997, 0.2653], ["H", "2b", "1/3", "2/3", 0.195], ["H", "6c", 0.1512, 0.8488, 0.7461], ["H", "6c", 0.4937, 0.5063, 0.4566]], "relaxed_in": "r²SCAN", "before_relaxation": {"source": "a calculated one from the Materials Project", "space_group": "P6_3mc", "cell": {"a": 5.32, "c": 8.644}, "sites": [["La", "2a", 0, 0, 0], ["Ni", "2b", "1/3", "2/3", 0.0137], ["Ni", "2b", "1/3", "2/3", 0.5386], ["Ni", "6c", 0.4991, 0.5009, 0.2693], ["H", "2b", "1/3", "2/3", 0.1976], ["H", "6c", 0.1535, 0.8465, 0.7452], ["H", "6c", 0.4934, 0.5066, 0.4607]]}}, "notes_on_the_results": {"notes": ["DFT reaches this structure both by itself and after a learned potential has taken the relaxation's first steps. No distortion of lower symmetry was looked for, except any that an order of spins or orbitals brings, so the crystal may be unstable against one.", "Through its 12 H, La shares faces with 2 La, edges with 12 Ni, and corners with 6 La and 6 Ni. Through its 4 H, Ni1 shares edges with 3 La, and corners with 9 Ni (Ni–H–Ni 104 to 139°). Through its 3 H, Ni2 shares edges with 3 La, and corners with 6 Ni (Ni–H–Ni 117 to 139°). Through its 4 H, Ni3 shares edges with 2 La, and corners with 2 La and 7 Ni (Ni–H–Ni 104 to 117°).", "The magnetic order is undecided, since the lowest states are too close to rank with confidence. DFT often gives a metal weak moments that the real one lacks, so this one's may not be real."]}, "run_times": {"relaxation_and_ground_state": ["The learned potential PET-OMat, first guess at the structure, which DFT may not use (26 atoms): 12 s on 4 vCPUs (AMD EPYC).", "r²SCAN single point, 3 runs (26 atoms): from 31 s (320 k-points, light settings) to 37 s (75 k-points, spin-polarised) on 4 vCPUs (AMD EPYC), summing to 1.7 min.", "r²SCAN single point, 13 runs (spin-polarised): from 15 s (26 atoms, 320 k-points, light settings) to 2.7 min (52 atoms, 160 k-points, light settings) on 16 vCPUs (AMD EPYC), summing to 8.6 min.", "r²SCAN relaxation, 4 runs (26 atoms, spin-polarised): from 15 s (100 k-points, 2 steps) to 1.7 min (600 k-points, 5 steps) on 16 vCPUs (AMD EPYC), summing to 3.0 min.", "r²SCAN single point with band energies (26 atoms, 600 k-points, bands at 141 k-points, spin-polarised): 85 s on 16 vCPUs (AMD EPYC).", "Together these used 3.6 vCPU-hours."]}}